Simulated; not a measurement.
{"formula": "Dy2ZnS4", "space_group": "Pnma", "property": "point defect", "of": {"defect": "Dy vacancy", "site": ["Dy", "4c", 0.2336, 0.25, 0.4939]}, "method": {"name": "r²SCAN supercell at one k-point, searched from several starting structures in PBEsol, corrected for its size, and set against HSE06's band edges", "program": "VASP 6.6.1, with our DFT code for the band edges and the permittivity, and pydefect 0.10.1 for the correction", "known_error": "This sort of defect wasn't checked systematically, but donors' levels deeper than 0.1 eV were 0.4 eV from measured ones on average, and anion vacancies' 0.6 eV, and localised holes were up to 0.8 eV too deep; formation energies were 0.5 eV off for Schottky and Frenkel pairs, nearly all in halides, and a like calculation of neutral oxygen vacancies was 0.8 eV off."}, "notes": ["Aligned by the mean electrostatic potential, HSE06's valence-band top lies 0.38 eV below r²SCAN's, and its conduction-band bottom 0.19 eV above r²SCAN's, whose gap is 2.75 eV with the supercell's settings. The 4f electrons of Dy are held in the core, so any band edge, level or trapping that they would bring is left out. Unless it is said below, a deep level stays put while those edges move, so its depth changes by that edge's shift.", "At a charge of −1 or above, the vacancy's holes can bond the anions around it in many ways. So further starting structures brought those anions together, or moved one towards the empty site. The most promising new structures, if any, were also relaxed in r²SCAN, and count where it finds them clearly lower. A still lower one isn't ruled out.", "The remaining notes are on the crystal's structure and ground state.", "Dy is calculated as trivalent, with its 4f electrons held in the core, so their moment and levels are left out. Its PAW file is pslibrary's, regenerated with an added f projector that was set by agreement with VASP.", "The gap in r²SCAN is usually too narrow, but the 4f levels that are left out, above all Pr's and Tb's, can really lie inside a wide gap, and make the real one narrower still."], "caution": "Some of these results are doubtful; see the notes after them.", "structure": {"cell": {"a": 13.49, "b": 7.879, "c": 6.301}, "sites": [["Dy", "4a", 0, 0, 0], ["Dy", "4c", 0.2336, 0.25, 0.4939], ["Zn", "4c", 0.4081, 0.25, 0.911], ["S", "4c", 0.069, 0.25, 0.7419], ["S", "4c", 0.4098, 0.25, 0.2731], ["S", "8d", 0.1681, 0.5154, 0.2454]], "relaxed_in": "r²SCAN", "starting_structure": "a calculated one from the Materials Project"}, "values": {"host_band_gap_eV": 3.32, "stable_charges": null, "transition_levels": [{"charges": "+3/+2", "above_valence_band_eV": null, "below_conduction_band_eV": null}, {"charges": "+2/+1", "above_valence_band_eV": null, "below_conduction_band_eV": null}, {"charges": "+1/-2", "above_valence_band_eV": 1.15, "below_conduction_band_eV": 2.18}, {"charges": "-2/-3", "above_valence_band_eV": 1.38, "below_conduction_band_eV": 1.94, "kind": "hole localised at the defect"}], "formation_energy_with_fermi_level_at_valence_band_top_eV": {"+3": 1.56, "+2": null, "+1": 2.18, "0": 3.66, "-1": 4.76, "-2": 5.62, "-3": 7.0}, "formation_energy_with_fermi_level_in_mid_gap_eV": 2.02, "growth_for_these_energies": {"favours_the_defect": "most", "chemical_potentials_from_elements_at_0_K_eV": {"Dy": -5.96}, "in_equilibrium_with": ["the phases into which the crystal would decompose, in its place", "solid Dy₂S₃ (structure by analogy)", "solid Dy₆S₁₁ (structure by analogy)"]}, "opposite_growth": {"chemical_potentials_from_elements_at_0_K_eV": {"Dy": -3.08}, "in_equilibrium_with": ["the phases into which the crystal would decompose, in its place", "elemental Zn", "solid ZnS from the Materials Project", "solid Dy₂S₃ (structure by analogy)"], "adds_to_formation_energy_eV": 2.88}, "unpaired_electrons_outside_4f_shells": {"+3": 0, "+1": 0, "-2": 1, "-3": 0}, "capture_of_a_carrier": {"charge_before": 1, "captures": "electron", "zero_phonon_line_eV": 1.84, "relaxation_energy_eV": 1.35, "mean_phonon_energy_meV": 23, "huang_rhys_factor": 58.0, "classical_barrier_to_nonradiative_capture_eV": 0.05, "emission_peak_if_radiative_eV": null, "emission_width_at_300_K_eV": null}}, "ground_state": {"method": "r²SCAN", "program": "our DFT code", "energy_above_hull_meV_per_atom": 19, "magnetic_order_without_4f_moments": "none"}, "notes_on_the_results": {"notes": ["Charges from +3 to −3 were calculated, in a supercell of 56 atoms whose images lie 10.1 Å apart. There, at one mean-value k-point, away from Γ, VASP relaxed 58 defect structures with PBEsol, and then, with r²SCAN, the best at each charge that the defect held. A relaxation stops, often at its first step in the second functional, once it is predicted to gain under 4 meV more in the first or 8 meV in the second, and that gain is counted. One that runs out of steps may have up to 50 meV left. The size correction (after Kumagai and Oba) uses a static permittivity of 12.2 to 14.8 by axis. Of two sites it is on the one that is lowest at a charge of −3, by 0.18 eV in PBEsol. Its other charges were started only there, and on another site its levels may differ.", "The level (+2/+1) isn't settled: at a charge of +2, its electron might trap itself in so polar a crystal, and no distortion that would trap it was calculated. Whatever that state's energy, the charges +3 and +1 cross 0.31 eV above the valence-band top and 3.01 eV below the conduction-band bottom. The charge of +1 may not be stable at all, since the state at a charge of +2 may lie lower. The level (+1/−2) takes more than one electron at once (negative U), and there the charge 0 lies 0.33 eV higher and −1 lies 0.29 eV higher. At the level (−2/−3) the hole is localised on a single S (one with 2 Dy and 1 Zn neighbours). Its energy is taken from the orbital that it empties, in the distorted cell with that orbital filled, since r²SCAN would spread it out, and moves with the valence-band top from r²SCAN to HSE06.", "At a charge of −3, its 6 nearest S (at first 2.71 to 2.77 Å away) move by up to 0.2 Å outwards. At a charge of +1, one S atom nearby moves 2.3 Å, into the empty site, and then has 2 S at 2.09 to 2.14 Å. At a charge of +3, one S atom nearby moves 3.2 Å, into the empty site, and then has 3 S at 1.98 to 2.33 Å. At a charge of −2 the defect has the localised hole. 69% of its orbital is on one S. The S's bond to Zn, of 2.30 Å, lengthens by 0.07 Å, and its 2 bonds to Dy, of 2.63 to 2.67 Å, lengthen by 0.20 Å.", "At a charge of −1 it or the atoms near it can rearrange, but the best such structure that was found misses being stable by 0.29 eV where it comes nearest: one S atom nearby moves 2.5 Å, and then has 1 S at 2.07 Å.", "These energies put the crystal 19 meV per atom above its competing phases of other formulas, which is within the functional's error, so it is taken as level with them, which narrows the chemical potentials' range or fixes them.", "At a charge of +1 the defect can capture an electron from the conduction-band bottom, which frees 1.84 eV. The atoms then move, by 7.8 amu^½ Å in mass-weighted distance, and give 1.35 eV to phonons, so the emission peaks at 0.50 eV. Of that relaxation, 0.16 eV is the correction for the cell's size, mostly for the ions' polarisation beyond it. The motion and its forces are only those within the cell. By the forces that set off that motion, the phonons' mean energy is 23 meV, and so the Huang–Rhys factor is 58. That makes the band 0.42 eV wide at half its height in the cold, and 0.64 eV at 300 K. The two states' parabolas cross 0.05 eV up, which is the classical barrier to capture without light. Any error in HSE06's gap passes into these energies. This capture is at the level (+1/0), 1.48 eV above the valence-band top and 1.84 eV below the conduction-band bottom. That isn't among the levels above, since the state at a charge of 0 misses being stable by 0.33 eV where it comes nearest. In that state, with one unpaired electron and 49% of the atoms' spin on one S, one S atom nearby moves 2.1 Å towards the site, and then has 1 S at 2.06 Å. Stiff modes rule the phonons' mean energy, so the Huang–Rhys factor is a lower bound. By these energies so much of what the capture frees goes to phonons that it would hardly give light, so its peak and width are only for information. In our tests in GaN, this method's emission peaks were 0.15 to 0.9 eV too low.", "These further numbers aren't settled. A state at a charge of +2 isn't counted, since this method can't put a further, loosely held hole on the same footing as the trapped first one. If it is counted, then by r²SCAN's own states, at +3, +2, +1, 0, −1, −2 and −3, without the trapped one, (+3/+2) lies 0.22 eV above the valence-band top, and (+2/+1) lies 0.40 eV above the valence-band top.", "There is only a bound on the energy at a charge of +2, so the levels on either side aren't settled. With the Fermi level at the valence-band top, Zn on Dy's site and a distant vacancy of Zn together cost 0.8 eV less, so there this vacancy may turn into such a pair.", "These numbers aren't settled, and are only for information. The charges that came out stable are +3, +1, −2 and −3. With the Fermi level at the valence-band top, the formation energy came out at 4.63 eV or less at a charge of +2. A bound isn't a run's energy, but that of the next charge with a weakly bound carrier added. Counted from the valence-band top, the runs put the level (+3/+1) at 0.31 eV.", "With the Fermi level less than 0.99 eV below the conduction-band bottom its energy is below zero, so it would form until it had pushed the Fermi level back.", "The size correction reaches 1.7 eV, so the energy at a charge of −3 is less sure. At a charge of +3 it has in effect become S on Dy's site beside a vacancy of S. No barrier to that change was calculated, so a plain vacancy may persist, with other levels. Only the nearest neighbours are listed, so longer bonds may be left out. HSE06 often makes so wide a gap too narrow, by a few tenths of an eV or, in the widest, by over 2 eV, so levels may lie further from one edge or both than is given, and one just inside the true gap may be missed. The edges' error also passes into the formation energies of charged states, and of those with a shallow or localised carrier.", "The remaining notes are on the crystal's structure and ground state.", "Learned potentials relaxed some other structures of this formula and put them higher, and DFT didn't calculate them, so one may still be lower."]}, "run_times": {"this_property": ["Our DFT code, r²SCAN single point (28 atoms, 18 k-points): 33 s on 4 vCPUs (Intel Xeon).", "Our DFT code, HSE06 single point (28 atoms, 18 k-points): 2.7 min on 32 vCPUs (Intel Xeon).", "Our DFT code, r²SCAN single point with band energies (28 atoms, 32 k-points, bands at 4 k-points): 10 s on 16 vCPUs (AMD EPYC).", "Our DFT code, r²SCAN DFPT Γ-point phonons, permittivity and Born charges with their ground state (28 atoms, 24 k-points, 192-point k-mesh for the field's response in a reduced basis): 13 min on 16 vCPUs (AMD EPYC).", "pydefect, finite-size charge corrections, 70 runs: 2 to 4 s each on 4 vCPUs, summing to 2.7 min.", "Its runs, timed or not, include those on the perfect crystal, and any on an element, but not those behind its hull of competing phases."]}}